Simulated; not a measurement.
{"formula": "YCo4Sn12", "space_group": "Im-3", "property": "electric field gradients and quadrupole couplings", "method": {"name": "r²SCAN", "program": "dft", "known_error": "In our tests on 74 crystals, none a known magnet or with a U, 83 quadrupole couplings lay typically 10% from the measured ones, but small ones can be far off, and in four salts with nearly degenerate d orbitals Fe's Mössbauer splittings were mostly 1.6 to 3 times too large."}, "notes": ["The gradients are for atoms at rest. Vzz is the tensor's principal value of largest size. A coupling is the size of eQVzz/h, for the isotope's tabulated quadrupole moment Q (Stone, IAEA, INDC(NDS)-0833, 2021).", "Spin–orbit coupling is left out, which can move the gradients at and beside Sn. In our tests it moved some heavy elements' by next to nothing, and Bi's in Bi₂Se₃ by over half.", "The gradients are those of the magnetic state, whose order, uneven filling of the orbitals or slight distortion can give a site a gradient or an asymmetry that the structure's symmetry forbids. Where it makes a site's atoms differ, the largest is given. An NQR line leaves out the hyperfine field of that order, which would split it.", "The remaining notes are on the crystal's structure and ground state.", "r²SCAN puts the magnetic metals Cr, Fe and Co too low in energy beside many of their compounds, so one that has been made can seem unstable, most of all where that element is among its competing phases. r²SCAN puts grey tin, the reference for Sn, about 0.1 eV per atom too far below white tin, the metal (against the real difference in Mehl et al., arXiv:2010.07168). So a metal's formation energy can be about 0.1 eV too high for each Sn atom, as our fit to measured intermetallics also finds, with a wide scatter. That changes its energy above the hull only where elemental Sn is a competing phase.", "r²SCAN can give a metal moments that are too large, or that the real one lacks, and can choose the wrong order."], "caution": "Some of these results are doubtful; see the notes after them.", "values": {"sites": {"Y": {"Vzz_1e21_V_per_m2": 0.08, "asymmetry": 0.47}, "Co": {"Vzz_1e21_V_per_m2": 5.81, "asymmetry": 0.35, "Vzz_axis": "along ⟨111⟩", "isotope": "59Co", "quadrupole_coupling_size_MHz": 59.0, "highest_NQR_line_MHz": 12.5}, "Sn": {"Vzz_1e21_V_per_m2": -21.4, "asymmetry": 0.32}}}, "structure": {"cell": {"a": 9.161}, "sites": [["Y", "2a", 0, 0, 0], ["Co", "8c", 0.25, 0.25, 0.25], ["Sn", "24g", 0, 0.1693, 0.331]], "relaxed_in": "r²SCAN", "starting_structure": "a calculated one from the Alexandria database"}, "ground_state": {"method": "r²SCAN", "program": "dft", "energy_above_hull_meV_per_atom": 140, "magnetic_order": "antiferromagnetic", "kind_of_order_is_decided_in_this_method": false}, "notes_on_the_results": {"notes": ["By Löwdin's projections, Co's d orbitals hold 8.06 electrons, and dxy + dx²−y² − (dxz + dyz)/2 − dz² is +0.14, with z along the axis of Vzz. These counts move charge from anions to cations, so they compare only between sites with like neighbours, and to about 0.03 electron. A positive imbalance makes Vzz more positive, but uneven p orbitals, which aren't counted, often outweigh it.", "At Y and Sn, a coarser mesh of k-points may change the gradient by up to a quarter, or by 0.04 × 10²¹ V/m² where it is small.", "The remaining notes are on the crystal's structure and ground state.", "The magnetic order is undecided, since the lowest states are too close to rank with confidence."]}, "run_times": {"this_property": ["r²SCAN single point with electric field gradients, 2 runs (34 atoms, spin-polarised): 2.2 min (128 k-points) and 2.6 min (5×5×5 k-mesh) on 16 vCPUs (Intel Xeon).", "r²SCAN single point (34 atoms, 128 k-points, spin-polarised): 4.8 min on 16 vCPUs (Intel Xeon).", "Together these used 2.5 vCPU-hours."]}}